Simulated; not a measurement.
{"formula": "MoZn3", "space_group": "P6_3/mmc", "property": "electric field gradients and quadrupole couplings", "method": {"name": "r²SCAN", "program": "dft", "known_error": "In our tests on 74 crystals, 83 quadrupole couplings of various elements lay typically 10% from the measured ones, and within 25% four times in five, though small ones can be far off."}, "notes": ["The gradients are for atoms at rest. Vzz is the tensor's principal value of largest size. A coupling is the size of eQVzz/h, for the isotope's tabulated quadrupole moment Q (Stone, IAEA, INDC(NDS)-0833, 2021). A site's number counts its element's sites in the structure's order."], "caution": "Some of these results are doubtful; see the notes after them.", "structure": {"cell": {"a": 5.393, "c": 8.918}, "sites": [["Mo", "2a", 0, 0, 0], ["Mo", "2c", "1/3", "2/3", 0.25], ["Zn", "6g", 0.5, 0, 0], ["Zn", "6h", 0.8336, 0.6672, 0.25]], "relaxed_in": "r²SCAN", "starting_structure": "a calculated one from the Alexandria database"}, "values": {"sites": {"Mo1": {"Vzz_1e21_V_per_m2": 3.34, "asymmetry": 0.0, "isotope": "95Mo", "quadrupole_coupling_size_MHz": 1.77, "highest_NQR_line_MHz": 0.532}, "Mo2": {"Vzz_1e21_V_per_m2": 2.28, "asymmetry": 0.0, "isotope": "95Mo", "quadrupole_coupling_size_MHz": 1.21, "highest_NQR_line_MHz": 0.363}, "Zn1": {"Vzz_1e21_V_per_m2": 7.49, "asymmetry": 0.03, "Vzz_axis": "at 43° to its shortest bond (to Zn)", "isotope": "67Zn", "quadrupole_coupling_size_MHz": 22.1, "highest_NQR_line_MHz": 6.63}, "Zn2": {"Vzz_1e21_V_per_m2": -4.53, "asymmetry": 0.83, "Vzz_axis": "at right angles to c (towards a neighbouring Mo)", "isotope": "67Zn", "quadrupole_coupling_size_MHz": 13.4, "highest_NQR_line_MHz": 3.64}}}, "ground_state": {"method": "r²SCAN", "program": "dft", "energy_above_hull_meV_per_atom": 60, "magnetic_order": "none"}, "notes_on_the_results": {"notes": ["At Mo1 and Mo2, a coarser mesh of k-points may change the gradient by up to a quarter, or by 0.04 × 10²¹ V/m² where it is small.", "Where the asymmetry is near 1, Vzz's sign and axis say little.", "The remaining notes are on the crystal's structure and ground state.", "The crystal lies 60 meV per atom above another structure of this formula, one from OQMD in space group Pm-3m."]}, "run_times": {"this_property": ["r²SCAN single point with electric field gradients (16 atoms, 1,008 k-points): 12 s on 16 vCPUs (AMD EPYC).", "r²SCAN single point with electric field gradients (16 atoms, 486 k-points): 49 s on 4 vCPUs (Intel Xeon).", "Together these used 6.5 vCPU-minutes."]}}